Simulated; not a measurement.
{"formula": "PdAu2Sn3", "space_group": "R-3c", "property": "plasma frequency and Fermi velocity", "method": {"name": "r²SCAN", "program": "The DFT code and BoltzTraP2 26.3.1", "known_error": "In our tests on 28 metals, its plasma frequencies missed the measured ones by 13% in the median and were mostly too high, most of all in the magnets Fe and FeSn, at 1.7 and 2.6 times the measured."}, "notes": ["BoltzTraP2 interpolated the bands from 1652 irreducible k-points. The sums over the Fermi surface are at 300 K, without spin–orbit coupling. The plasma frequency is Drude's, unscreened. All electrons are taken to have one mean free path λ, which isn't calculated. Correlations that make electrons heavier are left out."], "structure": {"cell": {"a": 7.336, "c": 16.865}, "sites": [["Pd", "6b", 0, 0, 0], ["Au", "12c", 0, 0, 0.1676], ["Sn", "18e", 0.3435, 0, 0.25]], "relaxed_in": "r²SCAN", "starting_structure": "a calculated one from the Alexandria database"}, "values": {"plasma_frequency_eV": 6.34, "rms_fermi_velocity_1e5_m_per_s": 10.2, "resistivity_times_mean_free_path_1e-16_ohm_m2": 13.2, "lowest_plasma_frequency_eV": 6.06, "highest_plasma_frequency_eV": 6.47, "resistivity_times_mean_free_path_along_best_axis_1e-16_ohm_m2": 13.0, "resistivity_times_mean_free_path_along_worst_axis_1e-16_ohm_m2": 13.6}, "ground_state": {"method": "r²SCAN", "program": "dft", "energy_above_hull_meV_per_atom": 8, "magnetic_order": "none"}, "notes_on_the_results": {"notes": ["The plasma frequency is 6.47 eV in the ab plane and 6.06 along c, with a root mean square of 6.34. On their own k-mesh, these sums have 0.32 states per eV and atom at the Fermi level.", "The resistivity times λ is 13.0 × 10⁻¹⁶ Ω m² in the ab plane and 13.6 along c, with a harmonic mean of 13.2."]}, "run_times": {"this_property": ["r²SCAN single point with band energies, 10 runs (12 atoms, 243 k-points): from 6 s (bands at 44 k-points) to 42 s (bands at 320 k-points) on 16 vCPUs (AMD EPYC), summing to 4.9 min.", "BoltzTraP2, band interpolation and Boltzmann transport, 5 runs (12 atoms): from 7 s (5 bands, 44 irreducible k-points) to 25 s (6 bands, 1,652 irreducible k-points) on 4 vCPUs (Intel Xeon), summing to 71 s.", "Together these used 83 vCPU-minutes."]}}